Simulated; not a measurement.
{"formula": "C2H5NaO6P2Zn", "space_group": "P2_1/c", "property": "point defect", "of": {"defect": "F on O's site", "site": ["O", "4e", 0.3802, 0.5425, 0.0753]}, "method": {"name": "r²SCAN+rVV10 supercell at one k-point, searched from several starting structures in PBEsol, corrected for its size, and set against HSE06's band edges", "program": "VASP 6.6.1, with our DFT code for the band edges and the permittivity, and pydefect 0.10.1 for the correction"}, "notes": ["The remaining notes are on the crystal's structure and ground state.", "The gap in r²SCAN+rVV10 is typically 20 to 30% too narrow, by our tests."], "caution": "Some of these results are doubtful; see the notes after them.", "structure": {"cell": {"a": 5.235, "b": 16.1, "c": 9.866, "beta": 120.79}, "sites": [["Na", "4e", 0.2431, 0.1501, 0.3197], ["Zn", "4e", 0.4801, 0.6882, 0.3931], ["H", "4e", 0.0944, 0.5623, 0.5933], ["H", "4e", 0.2216, 0.6097, 0.7775], ["H", "4e", 0.2348, 0.5122, 0.9753], ["H", "4e", 0.2665, 0.1233, 0.675], ["H", "4e", 0.3825, 0.093, 0.869], ["C", "4e", 0.2525, 0.6078, 0.6759], ["C", "4e", 0.4265, 0.0842, 0.7727], ["P", "4e", 0.1563, 0.7082, 0.5811], ["P", "4e", 0.3345, 0.5231, 0.2192], ["O", "4e", 0.0152, 0.5382, 0.1723], ["O", "4e", 0.1478, 0.2355, 0.9459], ["O", "4e", 0.1476, 0.7005, 0.4231], ["O", "4e", 0.3802, 0.5425, 0.0753], ["O", "4e", 0.3987, 0.7309, 0.19], ["O", "4e", 0.4336, 0.0756, 0.1447]], "relaxed_in": "r²SCAN+rVV10", "starting_structure": "a measured one from the Crystallography Open Database"}, "values": {"host_band_gap_eV": 6.58, "stable_charges": [1, -1], "transition_levels": [{"charges": "+1/-1", "above_valence_band_eV": 3.74, "below_conduction_band_eV": 2.84}], "formation_energy_with_fermi_level_at_valence_band_top_eV": {"+1": -2.74, "-1": 4.73}, "formation_energy_with_fermi_level_in_mid_gap_eV": 0.55, "growth_for_these_energies": {"chemical_potentials_from_elements_at_0_K_eV": {"F": -3.6, "O": -3.25}, "in_equilibrium_with": ["the phases into which the crystal would decompose, in its place", "elemental C", "solid CH₄ from the Materials Project", "solid ZnP₂ from the Materials Project", "solid NaPO₃ from the Materials Project", "solid Zn₂P₂O₇ from the Materials Project", "solid Na₂ZnP₂O₇ from the Materials Project", "solid Zn₂(PO₄)F (structure by analogy)"]}}, "ground_state": {"method": "r²SCAN+rVV10", "program": "our DFT code", "energy_above_hull_meV_per_atom": 30, "magnetic_order": "none"}, "notes_on_the_results": {"notes": ["Charges from +1 to −1 were calculated, in a supercell of 136 atoms whose images lie 9.9 Å apart. There, at one mean-value k-point, away from Γ, VASP relaxed 13 defect structures with PBEsol, and then, with r²SCAN+rVV10, the best at each charge that the defect held. A relaxation stops, often at its first step in the second functional, once it is predicted to gain under 4 meV more in the first or 8 meV in the second, and that gain is counted. One that runs out of steps may have up to 50 meV left. The size correction (after Kumagai and Oba) uses a static permittivity of 4.7 to 5.1 by axis. Of three sites it is on the one that is lowest at a charge of +1, by 0.30 and 0.55 eV in PBEsol. Its other charges were started only there, and on another site its levels may differ. Of the six sites that O has, only three were calculated.", "Aligned by the mean electrostatic potential, HSE06's valence-band top lies 0.71 eV below r²SCAN+rVV10's, and its conduction-band bottom 0.47 eV above r²SCAN+rVV10's, whose gap is 5.40 eV with the supercell's settings. Unless it is said below, a deep level stays put while those edges move, so its depth changes by that edge's shift.", "The level (+1/−1) takes more than one electron at once (negative U), and there the charge 0 lies 1.49 eV higher.", "At a charge of +1, it has 1 P at 1.62 Å and 1 H at 1.85 Å, where O had 1 H at 1.01 Å and 1 P at 1.59 Å, and one H atom has moved 0.8 Å away from the defect's site. At a charge of −1, it has 1 Zn at 1.98 Å, 1 H at 2.13 Å and 1 Na at 2.15 Å, where O had 1 H at 1.01 Å (of which 1 H is now 2.64 Å away), and lies 2.4 Å off the site, and one H atom has moved 0.9 Å towards the defect's site.", "By these energies the crystal can't form from H₂ and O₂ at 1000 K and 1 bar (−0.71 eV for H and −1.10 eV for O), so, of the growths that its competing phases allow, the one that needs the least of those gases is taken, whether or not it is the best. These energies put the crystal 30 meV per atom above its competing phases of other formulas, which is within the functional's error, so it is taken as level with them, which narrows the chemical potentials' range or fixes them.", "With the Fermi level at the valence-band top, the formation energy is 2.49 eV at a charge of 0. By these runs that charge is never stable.", "With the Fermi level less than 2.74 eV above the valence-band top, or less than 1.85 eV below the conduction-band bottom, its energy is below zero, so it would form until it had pushed the Fermi level back. The supercell's shape and volume were held, and the strain around this F reaches its images, so the formation energies may be too high or too low.", "At a charge of −1 it has moved so far that it is really an interstitial beside a vacancy. Only the nearest neighbours are listed, so longer bonds may be left out. HSE06 often makes so wide a gap too narrow, by a few tenths of an eV or, in the widest, by over 2 eV, so levels may lie further from one edge or both than is given, and one just inside the true gap may be missed. The edges' error also passes into the formation energies of charged states, and of those with a shallow or localised carrier."], "on_the_method": {"known_error": "Twenty donors' levels were 0.15 eV from measured ones on average, but the seven deeper than 0.1 eV were 0.4 off and the worst 1.4; formation energies were 0.5 eV off for Schottky and Frenkel pairs, nearly all in halides, and a like calculation of neutral oxygen vacancies was 0.8 eV off."}}, "run_times": {"this_property": ["Our DFT code, r²SCAN single point, 2 runs (68 atoms): 12 s (12 k-points) and 19 s (56 k-points) on 16 vCPUs (AMD EPYC).", "Our DFT code, r²SCAN single point with band energies, 4 runs (68 atoms): from 13 s (12 k-points, bands at 10 k-points) to 31 s (30 k-points, bands at 4 k-points) on 16 vCPUs, summing to 86 s.", "Our DFT code, HSE06 single point (68 atoms, 8 k-points): 3.2 min on 32 vCPUs (Intel Xeon).", "Our DFT code, r²SCAN DFPT Γ-point phonons, permittivity and Born charges with their ground state (68 atoms, 12 k-points, further k-points of its own for the field's response): 5.5 min on 16 vCPUs (Intel Xeon).", "pydefect, finite-size charge corrections, 13 runs: 2 to 5 s each on 4 vCPUs (AMD EPYC), summing to 41 s.", "Its runs, timed or not, include those on the perfect crystal, and any on an element, but not those behind its hull of competing phases."]}}